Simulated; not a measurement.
{"formula": "ZrFeIrAl", "space_group": "F-43m", "property": "band gap", "method": {"name": "HSE06, without phonons or spin–orbit coupling, but for the values that name the coupling", "program": "dft", "known_error": "In our tests on eight compounds of Cr, Fe, Co or Ni without moments, HSE06's gap was always wider than the measured one, by 0.5 to 2.3 eV, about as much as it lay above plain r²SCAN's."}, "notes": ["In our tests on eight semiconductors of Ru or Ir, HSE06's gaps were 0.3 eV wider than measured on average, and r²SCAN's were the nearer in six.", "HSE06's band edges were sought on its k-mesh, at points where the ground state's bands lie at or near their edges, and where its own levels pointed to a narrower gap. So a place that symmetry doesn't fix is usually taken from those bands, and is only rough.", "The change that spin–orbit coupling makes to the gap is from HSE06 made self-consistent with it.", "Coordinates of k are in the reciprocal axes of the conventional cell.", "The remaining notes are on the crystal's structure and ground state.", "r²SCAN puts the magnetic metals Cr, Fe and Co too low in energy beside many of their compounds, so one that has been made can seem unstable, most of all where that element is among its competing phases."], "values": {"band_gap_eV": 1.62, "gap_type": "indirect", "valence_top_at": "Γ", "conduction_bottom_at": "near k = (0.67, 0, 0)", "least_direct_gap_eV": 1.65, "least_direct_gap_at": "Γ", "band_gap_with_spin_orbit_eV": 1.52, "least_direct_gap_with_spin_orbit_eV": 1.56}, "structure": {"cell": {"a": 6.183}, "sites": [["Zr", "4a", 0, 0, 0], ["Fe", "4c", 0.25, 0.25, 0.25], ["Ir", "4d", 0.75, 0.75, 0.75], ["Al", "4b", 0.5, 0.5, 0.5]], "relaxed_in": "r²SCAN", "starting_structure": "a calculated one from the Open Quantum Materials Database"}, "ground_state": {"method": "r²SCAN", "program": "dft", "energy_above_hull_meV_per_atom": 122, "band_gap_eV": 0.57, "band_gap_with_spin_orbit_eV": 0.53, "magnetic_order": "none"}, "run_times": {"this_property": ["HSE06 single point with band energies, 2 runs (4 atoms, bands at 1 k-point): 9 s (4×4×4 k-mesh) and 11 s (6×6×6 k-mesh) on 16 vCPUs.", "HSE06+SOC single point with band energies (4 atoms, 4×4×4 k-mesh, bands at 1 k-point): 44 s on 16 vCPUs (AMD EPYC).", "Together these used 17 vCPU-minutes."]}}